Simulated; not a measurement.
{"fragment": "cyclo[CCHCH(O)CHCHCH]", "formula": "C6H5O", "face": "Rh(211)", "about": "Part of a network of reactions for the thermal atomic layer deposition of Rh on itself. The slab was cut from the crystal at rev-vdW-DF2's lattice (a = 3.811 Å), and is 8.4 Å thick, with its lowest 50% of atoms held. It has (111) terraces three atoms wide, between (100) steps. In rev-vdW-DF2's tests of this slab with Cl, CO and an adatom, a finer k-mesh than the energies' moved an energy of adsorption by up to 0.02 eV (1.3%), a wider cell (where the site was the same) by 0.006 eV (0.4%), and more held layers by 0.03 eV (1.7%), where the percentages are of those energies' mean size. The clean slab has no moment in rev-vdW-DF2, but r²SCAN+rVV10 has a magnetic state that is 2 meV an atom lower, which isn't used.", "method": "Plane-wave PAW DFT. rev-vdW-DF2 made the structures and vibrations, from starts that learned potentials proposed, and r²SCAN+rVV10, optB88-vdW and RPBE are single points on those structures. optB88-vdW is close kin to rev-vdW-DF2, so their agreement shows little, and RPBE has no dispersion, so it binds large fragments too weakly. A star marks what is adsorbed. Each fragment is alone in its cell on a clean face, where a film that grows is crowded and rough. Energies are electronic, with no zero-point energy unless they say so. The slab is Rh72, with its lowest 36 atoms held, in a cell of 1.07 nm² by 25 Å, with a dipole correction. Its k-mesh is 2×2 shifted for structures and 3×3 for energies, which are extrapolated from a Gaussian smearing of 0.2 eV. Each energy had a search for lower electronic states. rev-vdW-DF2's also tested for a magnet, and the other methods have spin only where it found one. Free molecules and solids were relaxed in rev-vdW-DF2 too, in cells and meshes of their own, and each method has one cutoff for them and the slab. Atoms count as bonded within 1.22 times the sum of their covalent radii plus 0.1 Å, and hollows of different stacking aren't told apart. Wavenumbers are with the slab held still, so by the reduced mass the stretch of a bond to one of its atoms is too low, by up to about half where that atom is much the lighter.", "search": "The learned potential PET-MAD relaxed 112 starts, which were made by docking it at random sites. It then tried 96 changes to the lowest. Another learned potential relaxed 144 more starts. DFT relaxed 5 of the proposed structures.", "known_errors": ["Against 9 binding energies of H, O and small molecules on Ru, Rh and Ir, derived from measurements, the mean absolute error was 0.33 eV (29% of the mean size) in rev-vdW-DF2, 0.49 (43%) in r²SCAN+rVV10, 0.33 (29%) in optB88-vdW and 0.29 (25%) in RPBE. In rev-vdW-DF2, all of them were too strong. RPBE's error is mostly that of NH₃ and two alkanes, which it binds too weakly or not at all. In rev-vdW-DF2, 7 differences between them of over 0.2 eV (0.61 on average) were 25% off, and 100% had the right sign. So rev-vdW-DF2 missed our pass mark (0.2 eV and 25%, with differences under 50% off and 85% right in sign). Trends between faces are barely tested. No measured case had a halogen, a precursor or a large ligand, or was on Mo or a compound.", "A random 75 early fragments were searched again, about three times as hard and from another seed. In rev-vdW-DF2 that found a state over 0.1 eV lower (3% of a mean formation energy) in 6 of them, by at most 0.8 eV. The larger ones among them had had about 50 to 65 starts on PET-MAD, where later ones have 112."], "first_starts_that_became_something_else_on_PET-MAD": {"cyclo[C(O)CHCCHCHCH]* + H*": 23, "CHCHCHCCHCHO*": 4, "[C]1[CH][CH][CH]2[O][CH]2[CH]1*": 4, "cyclo[CCHCCHCH(O)CH]* + H*": 3, "others": 4}, "formation_energy_eV": {"reaction": "H2O(g) + 6 CH4(g) → cyclo[CCHCH(O)CHCHCH]* + 10.5 H2(g)", "rev-vdW-DF2": 5.93, "r²SCAN+rVV10": 6.47, "optB88-vdW": 6.04, "RPBE": 8.71, "range": "2.78 eV, 41% of their mean size (0.54 eV without RPBE)", "signs": "agree"}, "in_rev-vdW-DF2": {"bonded": "O to 1 Rh; C to 1 Rh (×4); H to 1 Rh; C to 2 Rh", "bonds_to_the_slab_Å": {"O1–Rh(s)": [1.97], "C4–Rh(s)": [2.17], "H5–Rh(s)": [1.96], "C6–Rh(s)": [2.02, 2.18], "C7–Rh(s)": [2.29], "C9–Rh(s)": [2.26], "C11–Rh(s)": [2.06]}, "own_bonds_Å": {"O1–C2": 1.41, "C2–C4": 1.54, "C4–C6": 1.44, "C6–C7": 1.48, "C7–C9": 1.43, "C2–C11": 1.52, "C9–C11": 1.46}, "bader_charge_e": -0.75, "bader_charges_e": {"O1": -0.93, "C2": 0.56, "C4": -0.13, "C6": -0.18, "C7": -0.09, "C9": -0.1, "C11": -0.09}, "work_function_eV": {"clean": 5.15, "with_it": 4.66}, "d_band_centre_of_the_bonded_atoms_when_clean_eV": -1.73, "largest_move_of_a_slab_atom_Å": 0.22, "wavenumbers_cm-1": "100 167 185 281 319 352 368 424 462 469 536 555 631 720 771 798 827 864 927 933 960 993 1053 1095 1165 1208 1236 1270 1314 1330 1360 2484 2781 3000 3018 3056", "poses_and_their_eV_above_it_on_the_structures_mesh": [["O to 1 Rh; C to 1 Rh (×4); H to 1 Rh; C to 2 Rh", 0.0], ["O to 2 Rh; C to 1 Rh (×4); C to 2 Rh", 0.05], ["O to 2 Rh; C to 1 Rh (×5); C to 2 Rh", 0.1], ["O to 1 Rh; C to 1 Rh (×4); C to 2 Rh", 0.23]], "structure_Å": "O1 0.00 0.00 1.57; C2 -0.73 1.17 1.85; H3 -0.37 1.50 2.85; C4 -0.46 2.34 0.88; H5 0.60 2.71 1.07; C6 -1.46 3.33 0.60; C7 -2.79 3.25 1.23; H8 -3.26 4.19 1.52; C9 -3.15 2.04 1.91; H10 -3.98 2.04 2.62; C11 -2.23 0.91 1.92; H12 -2.49 0.09 2.61; Rh(s) -0.40 -1.20 0.06; Rh(s) -1.07 2.16 -1.19; Rh(s) 1.41 3.05 -0.68; Rh(s) -0.78 4.78 -0.62; Rh(s) -4.48 2.21 0.09; Rh(s) -2.64 0.28 0.00"}, "run_times": ["a search for a fragment's poses with the learned potential PET-MAD (84 atoms): 695 s on 16 vCPUs (AMD EPYC).", "relaxations with a learned potential, and not DFT (84 atoms): 16 s on one shared H100.", "rev-vdW-DF2 relaxation of a slab, 6 runs (72 to 84 atoms): 34 to 310 s each on 16 vCPUs (AMD EPYC, Intel Xeon).", "rev-vdW-DF2 single point on a slab, with a search for lower electronic states, 4 runs (72 to 84 atoms): 25 to 494 s each on 16 vCPUs (AMD EPYC).", "r²SCAN+rVV10 single point on a slab, with a search for lower electronic states, 2 runs (72 to 84 atoms): 122 to 155 s each on 16 vCPUs (AMD EPYC).", "optB88-vdW single point on a slab, with a search for lower electronic states, 2 runs (72 to 84 atoms): 38 to 53 s each on 16 vCPUs (AMD EPYC).", "RPBE single point on a slab, with a search for lower electronic states, 2 runs (72 to 84 atoms): 29 to 42 s each on 16 vCPUs (AMD EPYC).", "rev-vdW-DF2 force constants of an adsorbate by finite differences in the DFT code, 2 runs (84 atoms): 648 to 1,247 s each on 16 vCPUs (AMD EPYC, Intel Xeon)."]}